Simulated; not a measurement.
{"formula": "CeSeCl", "space_group": "P2_1/c", "property": "effective masses", "method": {"name": "r²SCAN+rVV10 without spin–orbit coupling or phonons, as the bare bands' conductivity masses, averaged over each edge's carriers at 300 K", "program": "The DFT code and BoltzTraP2 26.3.1"}, "notes": ["A carrier's mass is the harmonic mean over directions.", "The distance to the next band is the least at one k-point, among the states within 0.1 eV of the edge.", "A density-of-states mass is that of one band with both spins which would hold as many carriers.", "Spin–orbit coupling splits a degenerate valence top, and can make the holes' density-of-states mass lighter.", "The moments are held in their order, which a real crystal may have lost at 300 K. Another order, even of nearly the same energy, can halve or double a heavy mass.", "Values are capped at 50 mₑ. A heavier mass is only rough, and the interpolation's noise can make it far too light.", "Coordinates of k are in the reciprocal axes of the conventional cell.", "The remaining notes are on the crystal's structure and ground state.", "r²SCAN leaves the 4f electron of trivalent Ce at the Fermi level, which can make an insulator a metal. A partly filled 4f shell has several states in r²SCAN, and a calculation can end in one that is up to 0.1 eV per atom above the lowest.", "r²SCAN+rVV10 can choose the wrong magnetic order, or give one to a crystal that really has none."], "caution": "Some of these results are doubtful; see the notes after them.", "values": {"electron_mass_mₑ": 29, "electron_masses_by_direction_mₑ": {"at 12° from [10−1]": 17, "at 14° from [101]": 32, "along b": "over 50"}, "electron_density_of_states_mass_mₑ": 16, "effective_density_of_conduction_states_at_300_K_per_cm3": 1.6e+21, "conduction_bottom_at": "zone-boundary point k = (0.5, 0.5, 0)", "distance_to_the_next_conduction_band_of_its_spin_eV": 0.0, "distance_to_the_conduction_bottom_of_the_other_spin_eV": 0.7, "hole_mass_mₑ": "over 50", "hole_masses_by_direction_mₑ": {"at 4° from c": "over 50", "along b": "over 50", "at 4° from the normal to the bc plane": "over 50"}, "hole_density_of_states_mass_mₑ": 24, "effective_density_of_valence_states_at_300_K_per_cm3": 2.9e+21, "valence_top_at": "zone-boundary point k = (0.5, 0.5, 0)", "distance_to_the_next_valence_band_of_its_spin_eV": 0.0, "distance_to_the_valence_top_of_the_other_spin_eV": 1.08}, "structure": {"cell": {"a": 7.021, "b": 7.069, "c": 7.304, "beta": 101.97}, "sites": [["Ce", "4e", 0.1998, 0.0488, 0.2947], ["Se", "4e", 0.0699, 0.7462, 0.5143], ["Cl", "4e", 0.4466, 0.186, 0.643]], "relaxed_in": "r²SCAN+rVV10", "starting_structure": "a calculated one, made by putting other elements into a structure from the Materials Project or the Crystallography Open Database and relaxing it with the learned potential PET-OMat"}, "ground_state": {"method": "r²SCAN+rVV10", "program": "dft", "energy_above_hull_meV_per_atom": 50, "magnetic_order": "ferromagnetic", "kind_of_order_is_decided_in_this_method": false}, "notes_on_the_results": {"notes": ["Electrons, whose edge lies at the zone-boundary point k = (0.5, 0.5, 0): 17.3 mₑ at 12° from [10−1], 31.8 at 14° from [101] and 65 along b, with a harmonic mean of 28.7. Their density-of-states mass, that of one band with both spins which would hold as many carriers as all their valleys do, is 16.0 mₑ. Two bands of one spin meet at the edge, to within 5 meV. The other spin's edge lies about 0.70 eV higher.", "Holes, whose edge lies at the zone-boundary point k = (0.5, 0.5, 0): 52 mₑ at 4° from c, 180 along b and 460 at 4° from the normal to the bc plane, with a harmonic mean of 110. Their density-of-states mass, that of one band with both spins which would hold as many carriers as all their valleys do, is 23.8 mₑ. Two bands of one spin meet at the edge, to within 5 meV. The other spin's edge lies about 1.08 eV lower.", "HSE06 puts the conduction bottom near k = (0.5, 0.32, 0), so the electrons' masses may differ from these.", "HSE06 puts the valence top at zone-boundary point k = (0, 0.5, 0), so the holes' masses may differ from these.", "The gap of these bands, 0.89 eV, is well under HSE06's, 3.18, so their edges may be other states than the real ones, or have other shapes.", "The conduction band may be cerium's 4f, which r²SCAN misplaces.", "The remaining notes are on the crystal's structure and ground state.", "The crystal lies 50 meV per atom above another structure of this formula, one built by analogy with a form of LaSeCl, in space group Pnma.", "The magnetic order is undecided, since the lowest states are too close to rank with confidence.", "Beside the open 4f shell of trivalent Ce, the gap in r²SCAN+rVV10 usually opens at the 4f levels, and one of this size was typically a third of HSE06's in our tests."], "on_the_method": {"known_error": "We have no test on magnets or on bands as narrow as its electrons' and holes', whose masses depend strongly on the functional, and whose real carriers often hop as small polarons."}}, "run_times": {"this_property": ["r²SCAN+rVV10 single point with band energies, with its SCF unconverged, 2 runs (12 atoms, 120 k-points, spin-polarised): 4.2 min (bands at 170 k-points) and 5.7 min (bands at 52 k-points) on 16 vCPUs (Intel Xeon).", "r²SCAN+rVV10 single point with band energies, 5 runs (12 atoms, 120 k-points, spin-polarised): from 3.9 min (bands at 52 k-points) to 8.5 min (bands at 170 k-points) on 16 vCPUs, summing to 26 min.", "BoltzTraP2, band interpolation and Boltzmann transport (12 atoms, 16 bands, 190 irreducible k-points): 7 s on 4 vCPUs (AMD EPYC).", "Together these used 9.4 vCPU-hours."]}}